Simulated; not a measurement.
{"formula": "FrCrF4", "space_group": "P-62m", "property": "altermagnetism and spin splitting", "method": {"name": "r²SCAN+U (U = 1 eV on Cr)", "program": "dft", "known_error": "Its classing of a given order agreed with a second analysis for all 137 antiferromagnets in our tests, so it is as sure as the calculated order and structure."}, "notes": ["These values belong to the calculated collinear order, which may well not be the real one, and another order would have others.", "The values leave out spin–orbit coupling.", "The remaining notes are on the crystal's structure and ground state.", "Nearly all the compounds of Fr from which the hull is built are copies of like elements' compounds, so a missing competing phase is likelier than usual.", "In our tests on five chlorides and bromides, the gap in r²SCAN with a U was up to 1.5 eV too narrow. We have tested no fluoride, whose gap may be several eV too narrow.", "r²SCAN+U can choose the wrong magnetic order, or give one to a crystal that really has none."], "values": {"is_altermagnet": false, "largest_spin_moment_within_a_sphere_μB": 2.35}, "structure": {"cell": {"a": 9.781, "c": 3.899}, "sites": [["Fr", "3f", 0.4278, 0, 0], ["Cr", "3g", 0.7784, 0, 0.5], ["F", "3f", 0.782, 0, 0], ["F", "3g", 0.1642, 0, 0.5], ["F", "6k", 0.1586, 0.7265, 0.5]], "relaxed_in": "r²SCAN+U (U = 1 eV on Cr)", "starting_structure": "a guess, made by putting other elements into another crystal's structure, with its cell estimated from like compounds, by learned potentials and a fit to DFT's volumes"}, "ground_state": {"method": "r²SCAN+U", "program": "dft", "energy_above_hull_meV_per_atom": 0, "magnetic_order": "antiferromagnetic"}, "notes_on_the_results": {"notes": ["In the calculated order, spins are opposed in 2/3 of the Cr–Cr pairs at 3.75 Å and in all at 3.90 Å. The real crystal's pattern can be another.", "It isn't an altermagnet, since a translation takes one spin's atoms to the other's, which makes the two spins' bands the same at every k-point. None of the orders that were searched is one."]}}